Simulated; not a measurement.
{"title": "Infrared bands before and after a step. SiHCl₃(g) → SiCl₃* + H*, at the two atoms of one dimer (bare Si and bare Ge) on Si(001)-2×1", "sort": "dissociative adsorption", "process": "epitaxy on Si from the vapour, or its doping, pretreatment or contamination", "equation": "SiHCl₃(g) → SiCl₃* + H*", "surface": "Si(001)-2×1: rows of dimers, eight to a cell. It is clean. The site is the two atoms of one dimer (Si and Ge), which are bare. In the equation, * marks a group on the surface.", "molecules": ["trichlorosilane"], "series": [{"series": "dissociative adsorption, as the reaction changes (crystal: Si; face: (001)-2×1; cover of the other sites: none; at the two atoms of one dimer (bare Si and bare Ge))", "what_changes": "the reaction", "here": "SiHCl₃(g) → SiCl₃* + H*"}, {"series": "dissociative adsorption, as the site's atoms change (reaction: SiHCl₃(g) → SiCl₃* + H*; crystal: Si; face: (001)-2×1; cover of the other sites: none; site: the two atoms of one dimer)", "what_changes": "the site's atoms", "here": "at the two atoms of one dimer (bare Si and bare Ge)"}, {"series": "dissociative adsorption, as the cover of the other sites changes (reaction: SiHCl₃(g) → SiCl₃* + H*; crystal: Si; face: (001)-2×1; at the two atoms of one dimer (bare Si and bare Ge))", "what_changes": "the cover of the other sites", "here": "none"}, {"series": "dissociative adsorption, as the site changes (reaction: SiHCl₃(g) → SiCl₃* + H*; crystal: Si; face: (001)-2×1; cover of the other sites: none; site's atoms: Si and Ge)", "what_changes": "the site", "here": "at the two atoms of one dimer (bare Si and bare Ge)"}], "method": {"structures": "The slab has 7 atomic layers, and was built at the bulk's r²SCAN+rVV10 lattice constants. Its lowest two layers are held, as is the underside's ending of H. The top's reconstruction and cover were chosen, and weren't tested against others. A learned potential (or in a few steps a rule) proposed the step's product, and r²SCAN+rVV10 in our DFT code relaxed it and the surface before the step. Lower forms may exist. The periodic cell is 15.37 by 15.37 Å at 90°, with about 10 Å of vacuum along z. For this record each method relaxed all but the 64 held atoms again, in that same cell, by our quasi-Newton optimiser on VASP's forces, to 0.015 eV/Å unless a doubt says otherwise.", "dft": "Plane-wave PAW DFT in VASP 6.6.1, with a cutoff of 520 eV, the single k-point (0.25, 0.25), Gaussian smearing of 0.02 eV, a dipole correction, and no spin unless a note says so. A value is r²SCAN+rVV10's unless it names another method.", "vibrations": "Each method's force constants are from central differences of its forces, at ±0.03 Å, or ±0.015 Å for an H on C, N, O, F or another H. Only the atoms whose positions are listed move: the added and the reacting groups, some other groups whose bond to H the step stretches, shortens or turns, and some of the atoms that hold them. The others are held in place, and atoms that a translation of the slab relates share their constants.", "bands": "A band gathers nearby modes with one assignment, and gives their summed intensity and their mean wavenumber, weighted by the intensities of r²SCAN+rVV10's modes. Another method's modes, and those with every moving H replaced by D, are matched by overlap, and left out where that is poor. Modes under 300 cm⁻¹ aren't given, nor the slab's own, nor most that are dark because like groups move out of phase. A band's coupling is the kinetic energy that the held neighbours would have as free masses, as a share of its own. It's stated from 4%, where the band is less sure, and the band is left out from 8%, or from 30% for a ligand's own motion. Some that are given still lie among the slab's own phonons, and would mix with them.", "assignments": "Our code makes the assignments, by each bond's share of the potential energy and the bends' kinetic energies. Shares are rough for bends, and for bonds in a ring or a bridge, so a name with a share under half is unsure too. “On” lists a group's bonded neighbours, and a dash says nothing of a bond's order. Symmetric and antisymmetric compare a bridge's bonds to like atoms, and otherwise the like bonds of the atom that is named first. A force constant is the Cartesian one between the bond's two atoms, along the bond, and not a valence one.", "intensities": "An intensity is the usual double-harmonic one, per mole of cells, for only the named directions of the field. The normal one is from the slope of the whole cell's dipole, so it includes the slab's screening, and is that for a field in the vacuum. That slope is found from the forces in fields of ±0.1 V/Å. The in-plane one sums both directions, from PBEsol's Born charges by perturbation theory, with no dipole correction. These are rough on so few k-points, and what their sum misses zero by is taken off the slab's own heavy atoms. ", "anharmonicity": "“With anharmonicity” is an estimate for stretches of H, which takes each bond as a Morse oscillator whose exponent is from DFT's forces at ±0.06 Å, with one exponent for all of a carbon's H. It's rough for hydrogen-bonded groups."}, "known_errors": ["Against 31 measured bands of groups on semiconductors, r²SCAN+rVV10's wavenumbers (with anharmonicity for stretches of H, and otherwise harmonic) are a median 0.6% off, or 12 cm⁻¹, with 12 too high. 30 are within 6%, and the worst is 7% off. Of 23 differences of 20 cm⁻¹ or more between like bands, 23 have the right sign, and their median error is 30%. That passed our marks, which were a median of 2.5%, nine in ten within 6%, four signs in five, and differences to 50%.", "Intensities weren't checked on surfaces. In 21 measured bands of 8 small gases, r²SCAN+rVV10's are a median 18% off, and lie between 0.7 and 1.6 times the measured ones, which are themselves unsure by 10 to 20%.", "On 10 structures, letting one more shell of atoms move moved the bands above 1200 cm⁻¹ by a median of under 0.1% (at most 0.9%), and moved or split the lower ones by a median 0.7% (at most 7.4%). The former's intensities of over 10 km/mol changed by a median of under 1% (at most 87%).", "On 10 structures, a cutoff of 800 eV with finer grids (or on a metal a finer k-mesh and semicore shells) moved the bands above 1200 cm⁻¹ by a median 0.4% (at most 0.9%), and moved or split the lower ones by a median 0.2% (at most 2.1%). The former's intensities of over 10 km/mol changed by a median 3% (at most 25%).", "Wavenumbers are unscaled, and are for this one structure at rest, with its periodic images moving in phase. Overtones, Fermi resonances, line widths, temperature, other conformers and sites, and coupling to groups that are held are all left out."], "after_the_step": {"moving_atoms": "GeSi₂HCl₃", "modes_given": "7 of 21", "bands": [{"assignment": "Si–H stretch of SiH on Ge and two Si", "at": "Si11", "modes": 1, "harmonic_per_cm": {"r²SCAN+rVV10": 2170, "rev-vdW-DF2": 2089, "PBEsol": 2098}, "with_anharmonicity_per_cm": 2090, "harmonic_with_D_per_cm": 1561, "normal_intensity_km_per_mol": {"r²SCAN+rVV10": 7.9, "rev-vdW-DF2": 7.9, "PBEsol": 6.2}, "in_plane_intensity_km_per_mol": {"PBEsol": 8.6}, "bond_Å": {"r²SCAN+rVV10": 1.491, "rev-vdW-DF2": 1.504, "PBEsol": 1.506}, "force_constant_eV_per_Å2": 16.3}, {"assignment": "bend of SiH on Ge and two Si", "at": "Si11", "modes": 2, "harmonic_per_cm": {"r²SCAN+rVV10": 616, "rev-vdW-DF2": 589, "PBEsol": 580}, "range_per_cm": [601, 622], "harmonic_with_D_per_cm": 458, "normal_intensity_km_per_mol": {"r²SCAN+rVV10": 0.3, "rev-vdW-DF2": 0.2, "PBEsol": 1.4}, "in_plane_intensity_km_per_mol": {"PBEsol": 510}}, {"assignment": "antisymmetric Si–Cl stretch of Cl on Si", "at": "Cl146 Cl147 Cl148", "modes": 2, "harmonic_per_cm": {"r²SCAN+rVV10": 568, "rev-vdW-DF2": 540, "PBEsol": 558}, "range_per_cm": [557, 582], "by_field_per_cm": {"normal": 581, "in_plane": 565}, "harmonic_with_D_per_cm": 568, "normal_intensity_km_per_mol": {"r²SCAN+rVV10": 44, "rev-vdW-DF2": 44, "PBEsol": 39}, "in_plane_intensity_km_per_mol": {"PBEsol": 250}, "bond_Å": {"r²SCAN+rVV10": 2.046, "rev-vdW-DF2": 2.066, "PBEsol": 2.053}, "force_constant_eV_per_Å2": 14.7}, {"assignment": "symmetric Si–Cl stretch of Cl on Si", "at": "Cl147 Cl148", "share_percent": 63, "mixed_with": "Ge–Si stretch of Si on three Cl and Ge (25%)", "modes": 1, "harmonic_per_cm": {"r²SCAN+rVV10": 511, "rev-vdW-DF2": 489, "PBEsol": 499}, "harmonic_with_D_per_cm": 511, "normal_intensity_km_per_mol": {"r²SCAN+rVV10": 28, "rev-vdW-DF2": 24, "PBEsol": 29}, "in_plane_intensity_km_per_mol": {"PBEsol": 190}, "bond_Å": {"r²SCAN+rVV10": 2.051, "rev-vdW-DF2": 2.072, "PBEsol": 2.057}, "force_constant_eV_per_Å2": 14.2}, {"assignment": "symmetric Si–Cl stretch of Cl on Si", "at": "Cl146 Cl147 Cl148", "share_percent": 23, "mixed_with": "motion of the slab's own bonds (42%); Ge–Si stretch of Si on three Cl and Ge (22%)", "coupling_percent": 5, "modes": 1, "harmonic_per_cm": {"r²SCAN+rVV10": 312, "rev-vdW-DF2": 294, "PBEsol": 301}, "harmonic_with_D_per_cm": 308, "normal_intensity_km_per_mol": {"r²SCAN+rVV10": 0.2, "rev-vdW-DF2": 0.0, "PBEsol": 0.1}, "in_plane_intensity_km_per_mol": {"PBEsol": 2.9}, "bond_Å": {"r²SCAN+rVV10": 2.047, "rev-vdW-DF2": 2.067, "PBEsol": 2.054}, "force_constant_eV_per_Å2": 14.6}], "agreement": "rev-vdW-DF2's wavenumbers lie a mean 4.6% below r²SCAN+rVV10's, and it agrees on the order of 4 of 4 pairs of bands 20 to 200 cm⁻¹ apart. PBEsol's wavenumbers lie a mean 3.4% below r²SCAN+rVV10's, and it agrees on the order of 4 of 4 pairs of bands 20 to 200 cm⁻¹ apart.", "positions_Å": "Si11 8.30 7.68 13.73; Ge12 10.75 7.68 13.75; Si145 11.96 7.62 15.78; Cl146 10.80 7.96 17.42; Cl147 13.44 9.04 15.74; Cl148 12.88 5.80 16.00; H149 7.82 7.68 15.14"}, "difference_spectrum": {"about": "r²SCAN+rVV10's harmonic spectrum of the moving groups alone, after the step less before, for a field along the normal, with Gaussian lines 20 cm⁻¹ wide at half height. These are its largest peaks above 950 cm⁻¹ that come from the bands given, each as the km/mol of one line of the same height. A band that only shifts makes a loss beside a gain, though one of the two can be too low or too weak to be listed. Gases aren't included. Nor are any groups that were held, whose intensities can change by as much or more, as an adsorbate screens or turns them.", "peaks": [{"per_cm": 2170, "gain": 7.9, "mostly": "Si–H stretch of SiH on Ge and two Si"}]}, "notes": ["No bands were calculated before the step, where the reacting site has only bare atoms."], "run_times": ["r²SCAN+rVV10 relaxation in VASP, after a rough warm-up in PBEsol (149 atoms): 1,690 s on 32 vCPUs (Intel Xeon).", "r²SCAN+rVV10 force constants and dipole derivatives by finite differences in VASP, after a rough warm-up in PBEsol, 2 runs (149 atoms): 8,465 to 13,754 s each on 32 vCPUs (AMD EPYC, Intel Xeon).", "r²SCAN+rVV10 forces in two fields along the normal in VASP, after a rough warm-up in PBEsol (149 atoms): 1,221 s on 32 vCPUs (Intel Xeon).", "rev-vdW-DF2 relaxation in VASP, after a rough warm-up in PBEsol (149 atoms): 1,272 s on 16 vCPUs (AMD EPYC).", "rev-vdW-DF2 force constants and dipole derivatives by finite differences in VASP, after a rough warm-up in PBEsol (149 atoms): 15,029 s on 16 vCPUs (AMD EPYC).", "rev-vdW-DF2 forces in two fields along the normal in VASP, after a rough warm-up in PBEsol (149 atoms): 1,298 s on 16 vCPUs (Intel Xeon).", "PBEsol relaxation in VASP, after a rough warm-up in PBEsol (149 atoms): 870 s on 16 vCPUs (AMD EPYC).", "PBEsol force constants and dipole derivatives by finite differences in VASP, after a rough warm-up in PBEsol (149 atoms): 8,712 s on 16 vCPUs (AMD EPYC).", "PBEsol Born charges by perturbation theory in VASP, after a rough warm-up in PBEsol (149 atoms): 3,103 s on 16 vCPUs (AMD EPYC).", "PBEsol forces in two fields along the normal in VASP, after a rough warm-up in PBEsol (149 atoms): 874 s on 16 vCPUs (AMD EPYC)."]}